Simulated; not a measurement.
{"film": "amorphous In–Ga–Zn oxide (In:Ga:Zn = 2:3:1)", "defect": "an oxygen vacancy", "method": "Plane-wave PAW DFT in VASP 6.6.1, with the potentials In_d, Ga_d_GW, Zn, O and H, at 450 eV, in a periodic amorphous cell of about 72 metal atoms, made self-consistent at the one k-point (¼, ¼, ¼). Each run begins with a rough one in PBEsol, which in a charged cell gives a BRMIX warning, as it starts from neutral atoms. Every run is a single point at a structure that r²SCAN relaxed in our DFT code, in a cell that a learned potential had quenched. A defect's structure is a minimum from a search about one site. It needn't be the lowest there, nor its charge the stable one. The cell has one defect for about 100 O, and a uniform background cancels any charge. Its O are matched to the perfect film's by the least movement, which also names any vacant site, and a distance from the defect is from the nearest of that site and its H. The O K edge is the absorption of X-rays by one O's 1s electron, in the dipole approximation, as the mean of three polarisations. The cell is made self-consistent, without spin, with a whole 1s electron or half of one taken from that O and from the cell, in the meta-GGA r²SCAN or LAK. With that density held, the empty levels are found at four special k-points. A line's energy is its level, plus the cost in total energy of the whole hole in the same functional, plus one constant for each method, which puts crystalline ZnO's highest peak at 537.6 eV, the median of seven published spectra, which span 1.1 eV. Lines are Gaussians, 1 eV wide at half height, and there are no vibrations or excitations of a second electron. Everything is for 528 to 548 eV. The edge is where the cross-section first reaches 0.25 Mb, the mean energy is weighted by it, and a peak is a maximum that stands out by 3% of the highest. An initial-state shift is the depth of r²SCAN's 1s level with no hole, less the mean in the perfect cell. For that, the levels of the half of the atoms that lie furthest from the defect are aligned with the perfect cell's. The O is the hydroxyl's, or at a vacancy the one within 4 Å whose level the vacancy changes most, up or down. It's compared with the O at the same site of the perfect film. A film's spectrum would be the mean over all its O. In, Ga and Zn count as bonded to O within 2.65, 2.35 and 2.5 Å, and to H within 2.45, 2.2 and 2.25, and H to O within 1.3.", "film's_making": "The film is modelled by 8 cubic, periodic and stoichiometric cells of 174 atoms, with no surface and no hydrogen of their own. A learned potential cooled each from a melt, at 10 K/ps from 1,900 to 700 K, at no pressure. r²SCAN relaxed the cells to zero pressure, though a cube keeps a shear stress of about 1 GPa, and aged them: it put a vacancy (neutral, and +2) or a proton at each O, or a hydride beside each metal atom, relaxed, undid that and relaxed again, and kept any form that was over 0.04 eV lower with no O–O or metal–metal bond. A wider search can still find lower ones. A sputtered or ALD film isn't made so, and its structure may differ.", "known_errors": "At three sites in r²SCAN with a whole hole, a 3×3×3 mesh in place of the four k-points changed the cross-section by 1% on average, and moved the edge and peaks by at most 0.1 eV, though a faint peak can come or go. No larger cell was tried, and no second code has repeated a spectrum.", "lab_check": "Six measured peaks of crystalline β-Ga₂O₃, In₂O₃ and Mg(OH)₂ were compared with our nearest ones. On the scale that we had fixed beforehand, from the highest peaks of ZnO and MgO, r²SCAN's with a whole hole were 1.0 eV off on average, or 30% of the peaks' spacing, which misses our bar of 15%. That matched different peaks of MgO, so after seeing the spectra we set the scale here on ZnO alone. On it the miss is 0.5 eV (15%) with a whole hole in either functional, which is no fresh test. Half a hole does as well on the oxides, but gives no separate first peak in the hydroxide. The heights weren't checked, and we found no measured spectrum of a film like these or of a defect.", "series": "O K edges: oxygen vacancies in amorphous In–Ga–Zn oxide (In:Ga:Zn = 2:3:1)", "cell": {"name": "cell 3, site 169", "atoms_with_no_defect": "In24 Ga36 Zn12 O102", "side_Å": 12.95, "film's_density_g/cm³": 5.81}, "charge": "0", "metals_about_the_vacant_site_in_the_perfect_film": "InGa2", "atoms_within_4_Å_of_the_defect_or_described_below,_by_their_numbers_in_this_cell,_xyz_in_Å": "the vacant site: 0.00 0.00 0.00; In 9: -0.01 -1.13 1.17; Ga 42: -0.80 1.62 0.32; O 172: -0.13 1.26 -1.53; Ga 54: -1.06 -0.43 -1.72; O 147: -2.51 0.75 -0.09; O 151: 0.87 2.49 0.91; In 12: 1.95 1.71 -1.19; O 161: 1.16 -0.07 2.62; O 111: 1.42 -2.53 0.19; O 152: -1.86 -1.96 -1.11; O 107: 0.30 -1.52 -2.66; O 115: 2.85 -0.32 -1.48; O 160: -2.24 -0.63 2.59; In 3: 2.14 -2.25 -1.78; Ga 45: -3.42 -0.08 1.25; O 89: -0.96 -2.96 1.90; O 155: -1.69 3.27 0.07; In 17: 2.37 1.61 2.35; O 119: 3.39 1.48 0.40; O 158: -2.13 0.08 -3.17", "about_this_form": ["In r²SCAN this form's highest filled level lies 0.3 to 0.7 eV under the conduction edge. "], "O": "atom 172", "is": "the most changed O within 4 Å", "neighbours_(and_how_many_O_each_metal_has)": "Ga at 1.94 Å (4 O), Ga at 2.00 Å (4 O), In at 2.16 Å (6 O), In at 2.52 Å (6 O)", "from_the_defect_Å": 1.98, "in_the_perfect_film": "Ga at 1.96 Å (5 O), In at 2.10 Å (6 O), In at 2.28 Å (6 O), In at 2.37 Å (6 O)", "moved_from_there_Å": 0.75, "initial-state_shift_in_r²SCAN_eV": 0.56, "of_which_the_change_from_the_perfect_film_eV": 0.71, "absorption_in_the_perfect_film": {"cross-section_in_Mb_at_every_0.5_eV_from_528_eV": {"r²SCAN, whole hole": "0.00 0.00 0.00 0.00 0.00 0.01 0.05 0.14 0.30 0.61 0.90 1.01 0.86 0.64 0.58 0.66 0.80 0.82 0.70 0.70 0.83 0.92 0.87 0.80 0.68 0.56 0.51 0.45 0.35 0.28 0.26 0.24 0.23 0.22 0.23 0.26 0.27 0.32 0.40 0.46 0.48", "r²SCAN, half a hole": "0.00 0.00 0.00 0.00 0.01 0.03 0.07 0.16 0.34 0.63 0.95 1.05 0.90 0.73 0.66 0.62 0.70 0.81 0.80 0.89 1.08 1.13 1.06 1.01 0.93 0.84 0.75 0.58 0.44 0.37 0.33 0.29 0.26 0.26 0.28 0.29 0.31 0.37 0.44 0.48 0.50", "LAK, whole hole": "0.00 0.00 0.00 0.00 0.00 0.02 0.07 0.16 0.33 0.61 0.86 0.95 0.82 0.63 0.59 0.66 0.78 0.76 0.66 0.67 0.79 0.87 0.83 0.77 0.67 0.55 0.50 0.45 0.35 0.28 0.26 0.25 0.23 0.23 0.24 0.26 0.28 0.31 0.38 0.45 0.47"}, "peaks_in_eV_(and_Mb)": {"r²SCAN, whole hole": "533.4 (1.01), 536.3 (0.84), 538.5 (0.92)", "r²SCAN, half a hole": "533.4 (1.05), 538.4 (1.14)", "LAK, whole hole": "533.4 (0.96), 536.2 (0.80), 538.5 (0.87)"}, "edge_eV": {"r²SCAN, whole hole": 531.87, "r²SCAN, half a hole": 531.79, "LAK, whole hole": 531.81}, "mean_energy_eV": {"r²SCAN, whole hole": 538.38, "r²SCAN, half a hole": 538.57, "LAK, whole hole": 538.39}}, "absorption_with_the_defect": {"cross-section_in_Mb_at_every_0.5_eV_from_528_eV": {"r²SCAN, whole hole": "0.00 0.00 0.00 0.00 0.00 0.00 0.03 0.11 0.29 0.61 0.91 1.03 0.98 0.83 0.71 0.62 0.63 0.85 1.01 0.97 0.85 0.75 0.65 0.53 0.45 0.42 0.39 0.37 0.37 0.38 0.40 0.39 0.33 0.31 0.34 0.34 0.36 0.41 0.43 0.40 0.36", "r²SCAN, half a hole": "0.00 0.00 0.00 0.00 0.00 0.03 0.09 0.17 0.36 0.64 0.89 0.99 1.01 1.02 0.89 0.66 0.64 0.86 1.07 1.13 1.18 1.10 0.88 0.69 0.60 0.55 0.49 0.45 0.44 0.48 0.52 0.46 0.41 0.42 0.40 0.39 0.42 0.47 0.47 0.44 0.39", "LAK, whole hole": "0.00 0.00 0.00 0.00 0.00 0.01 0.04 0.13 0.33 0.65 0.89 0.98 0.93 0.81 0.70 0.61 0.63 0.85 0.95 0.89 0.80 0.72 0.63 0.51 0.44 0.41 0.38 0.35 0.35 0.37 0.39 0.38 0.33 0.32 0.35 0.36 0.38 0.41 0.42 0.39 0.35"}, "peaks_in_eV_(and_Mb)": {"r²SCAN, whole hole": "533.6 (1.03), 537.1 (1.02), 543.2 (0.40), 546.9 (0.43)", "r²SCAN, half a hole": "534.4 (1.03), 538.0 (1.18), 543.0 (0.52), 546.8 (0.48)", "LAK, whole hole": "533.6 (0.98), 537.0 (0.95), 543.1 (0.39), 546.8 (0.42)"}, "edge_eV": {"r²SCAN, whole hole": 531.92, "r²SCAN, half a hole": 531.77, "LAK, whole hole": 531.83}, "mean_energy_eV": {"r²SCAN, whole hole": 538.48, "r²SCAN, half a hole": 538.61, "LAK, whole hole": 538.46}}, "change_from_the_perfect_film_eV": {"edge": {"r²SCAN, whole hole": 0.05, "r²SCAN, half a hole": -0.02, "LAK, whole hole": 0.02}, "mean energy": {"r²SCAN, whole hole": 0.09, "r²SCAN, half a hole": 0.03, "LAK, whole hole": 0.07}}, "run_times": ["r²SCAN ground state, with core levels and field gradients, in VASP, 2 runs (173 to 174 atoms): 784 to 805 s each on 16 vCPUs (AMD EPYC).", "r²SCAN single point with a core hole, and its absorption at that density, in VASP, 2 runs (173 to 174 atoms): 1,572 to 1,929 s each on 16 vCPUs (AMD EPYC, Intel Xeon).", "r²SCAN single point with half a core hole, and its absorption at that density, in VASP, 2 runs (173 to 174 atoms): 1,593 to 3,496 s each on 16 vCPUs (AMD EPYC, Intel Xeon).", "LAK single point with a core hole, and its absorption at that density, in VASP, 2 runs (173 to 174 atoms): 1,633 to 2,038 s each on 16 vCPUs (AMD EPYC, Intel Xeon).", "LAK ground state, with core levels and field gradients, in VASP, 2 runs (173 to 174 atoms): 747 to 829 s each on 16 vCPUs (AMD EPYC)."]}